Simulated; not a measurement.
{"formula": "GaRhS3", "space_group": "Pnma", "property": "band gap", "method": {"name": "HSE06, without phonons or spin–orbit coupling, but for the values that name the coupling", "program": "dft"}, "notes": ["If this gap lies between the filled and the empty d levels of Rh, excitations within that shell can absorb light far below it.", "HSE06's band edges were sought on its k-mesh, at points where the ground state's bands lie at or near their edges, and where its own levels pointed to a narrower gap. So a place that symmetry doesn't fix is usually taken from those bands, and is only rough.", "Coordinates of k are in the reciprocal axes of the conventional cell."], "structure": {"cell": {"a": 9.698, "b": 3.613, "c": 11.928}, "sites": [["Ga", "4c", 0.2435, 0.25, 0.204], ["Rh", "4c", 0.4058, 0.25, 0.8928], ["S", "4c", 0.2586, 0.25, 0.3941], ["S", "4c", 0.3997, 0.25, 0.6901], ["S", "4c", 0.4351, 0.25, 0.0913]], "relaxed_in": "r²SCAN", "starting_structure": "a guess, made by putting other elements into another crystal's structure, and relaxing or resizing it with learned potentials"}, "values": {"band_gap_eV": 2.68, "gap_type": "indirect", "valence_top_at": "near k = (0.5, 0.18, 0.5)", "conduction_bottom_at": "near k = (0.44, 0.25, 0)", "least_direct_gap_eV": 2.73, "least_direct_gap_at": "Γ", "band_gap_with_spin_orbit_eV": 2.67}, "ground_state": {"method": "r²SCAN", "program": "dft", "energy_above_hull_meV_per_atom": 0, "band_gap_eV": 1.72, "magnetic_order": "none"}, "notes_on_the_results": {"notes": ["At their nearest, the two edges' k-points lie 0.29 Å⁻¹ apart.", "The gap with spin–orbit coupling is HSE06's, less the 0.01 eV that the coupling takes from the gap in r²SCAN on this structure."], "on_the_method": {"known_error": "In our tests on 13 compounds of Ru, Rh or Os without moments, to which it gave under 2.3 eV, HSE06's gap was always wider than the measured one, by 0.35 eV on average."}}, "run_times": {"this_property": ["HSE06 single point with band energies (20 atoms, 24 k-points, bands at 9 k-points): 71 s on 16 vCPUs (AMD EPYC).", "r²SCAN+SOC single point with band energies (20 atoms, 24 k-points, with a search for the band edges over many further k-points): 30 s on 16 vCPUs (AMD EPYC).", "Together these used 27 vCPU-minutes.", "Of these, the runs added for a study of the band edges with spin–orbit coupling (methods run: r²SCAN+SOC) used 8.0 vCPU-minutes.", "A calculation may also rest on runs that weren't added for it."]}}